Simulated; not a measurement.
{"formula": "LiH3As2O7", "space_group": "C2/m", "property": "elastic stiffness", "method": {"name": "r²SCAN, from the stresses under strains of about 1% with the atoms relaxed, at 0 K", "program": "dft", "known_error": "In our tests of r²SCAN on semiconductors and insulators without moments, the bulk modulus was typically 6% from the measured one (167 crystals), and the shear modulus 4%, mostly too high (57)."}, "notes": ["The constants are the independent ones, in Voigt's notation, with x along a and y in the plane of a and b.", "The first three moduli are a polycrystal's, as Hill's means of Reuss's and Voigt's bounds, and they give the sound speeds and the Debye temperature. The hydrostatic bulk modulus is a single crystal's, in the limit of zero pressure. The minimum conductivity is Cahill's estimate of what vibrations alone would carry in the same solid fully disordered, at high temperature, and isn't the crystal's.", "An elastically stable crystal can still have unstable vibrations.", "The remaining notes are on the crystal's structure and ground state.", "The gap in r²SCAN is typically 20 to 30% too narrow, by our tests."], "values": {"bulk_modulus_GPa": 42.6, "shear_modulus_GPa": 25.4, "young_modulus_GPa": 63.6, "poisson_ratio": 0.25, "elastically_stable": true, "elastic_constants_GPa": {"C11": 83.9, "C12": 22.9, "C13": 22.3, "C22": 58.4, "C23": 35.8, "C33": 83.8, "C44": 33.9, "C55": 38.0, "C66": 20.0, "C15": -3.3, "C25": 3.5, "C35": 6.6, "C46": 11.5}, "density_g_per_cm3": 3.38, "hydrostatic_bulk_modulus_GPa": 42.0, "bulk_modulus_bounds_GPa": [42.0, 43.1], "shear_modulus_bounds_GPa": [22.8, 28.1], "universal_anisotropy_index": 1.2, "bulk_over_shear_modulus": 1.67, "young_moduli_along_x_y_z_GPa": [73.1, 40.7, 60.3], "linear_compressibilities_along_x_y_z_per_TPa": [7.44, 11.0, 5.36], "longitudinal_sound_speed_km_per_s": 4.75, "transverse_sound_speed_km_per_s": 2.74, "mean_sound_speed_km_per_s": 3.04, "debye_temperature_K": 417, "minimum_lattice_thermal_conductivity_W_per_m_K": 1.2}, "structure": {"cell": {"a": 11.465, "b": 9.175, "c": 5.62, "beta": 115.52}, "sites": [["Li", "4g", 0, 0.1512, 0], ["H", "4i", 0.3121, 0, 0.6743], ["H", "8j", 0.1309, 0.1522, 0.5058], ["As", "4h", 0, 0.3472, 0.5], ["As", "4i", 0.2707, 0, 0.0443], ["O", "4i", 0.1336, 0, 0.0674], ["O", "4i", 0.2325, 0, 0.7106], ["O", "4i", 0.4233, 0, 0.5902], ["O", "8j", 0.0747, 0.2197, 0.3709], ["O", "8j", 0.1368, 0.346, 0.8389]], "relaxed_in": "r²SCAN", "starting_structure": "a measured one from the Crystallography Open Database"}, "ground_state": {"method": "r²SCAN", "program": "dft", "energy_above_hull_meV_per_atom": 0, "magnetic_order": "none"}, "run_times": {"this_property": ["r²SCAN relaxation in a fixed cell for the elastic constants, 9 runs (26 atoms, 75 k-points): from 12 s (3 steps) to 41 s (8 steps) on 16 vCPUs (AMD EPYC), summing to 3.8 min."]}}